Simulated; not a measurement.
{"formula": "MgCrB4", "space_group": "Immm", "property": "relaxed structure and formation energy", "method": {"name": "r²SCAN", "program": "dft", "known_error": "On magnetic metals in our tests, it missed measured formation enthalpies by 0.08 eV per atom and volumes by 2% on average. Its competing phases and elements may have used any of our builds. Put on one zero, their energies agreed within 0.13 meV per atom in nine of ten, but about one magnetic run in fifty ended in another state."}, "notes": ["A learned potential took the relaxation's first steps, and DFT finished it. No distortion of lower symmetry was looked for, except any that an order of spins or orbitals brings, so the crystal may be unstable against one.", "The hull is built from a list of measured and predicted phases of these elements, in the same method. Most of those were relaxed by a learned potential and then loosely by DFT, which in a few left the potential's cell as it was.", "In our tests the cohesive energies of 22 transition metals missed by 0.4 eV per atom on average, and a compound carries its elements' errors in proportion.", "The states at the Fermi level are averaged over about 0.1 eV.", "r²SCAN puts the magnetic metals Cr, Fe and Co too low in energy beside many of their compounds, so one that has been made can seem unstable, most of all where that element is among its competing phases. In our tests, the formation energies of CoSb, Co₂P, Zr₂Co, HfCo₂, FeGe, FeSi and Cr₃Si lay about 0.1 to 0.2 eV per atom above measured ones, but those of Pt's alloys with Cr or Fe (CrPt₃, FePt, FePt₃ and Fe₃Pt) lay about as far below.", "r²SCAN can give a metal moments that are too large, or that the real one lacks, and can choose the wrong order."], "caution": "Some of these results are doubtful; see the notes after them.", "values": {"formation_energy_eV_per_atom": -0.26, "energy_above_hull_meV_per_atom": 29, "cohesive_energy_eV_per_atom": 5.25, "band_gap_eV": 0.0, "states_at_fermi_level_per_eV_per_atom": 0.15, "unenhanced_sommerfeld_coefficient_mJ_per_K2_per_mol_of_atoms": 0.36, "density_g_per_cm3": 3.89, "volume_Å3_per_atom": 8.5, "magnetic_order": "antiferromagnetic", "kind_of_order_is_decided_in_this_method": true, "net_moment_μB_per_formula_unit": 0.0, "dimensions_of_bonding": 3, "is_polar": false, "nearest_neighbours_Å": {"B–B": 1.7, "Cr–B": 2.37, "Mg–B": 2.38}, "neighbours": {"Mg": "12 B (8 at 2.38 and 4 at 2.39 Å)", "Cr": "12 B (8 at 2.37 and 4 at 2.40 Å), 2 Cr at 3.00 Å and 4 Mg at 3.01 Å", "B": "3 B (1 at 1.70 and 2 at 1.75 Å), 3 Cr (2 at 2.37 and 1 at 2.40 Å) and 3 Mg (2 at 2.38 and 1 at 2.39 Å)"}, "shortest_distances_of_other_pairs_Å": {"Mg–Mg": 3.0}, "lowest_mixture_of_other_formulas": [{"formula": "CrB2", "space_group": "P6/mmm", "share_of_atoms": 0.5, "formation_energy_eV_per_atom": -0.351, "structure_is_from": "the Materials Project"}, {"formula": "MgB2", "space_group": "P6/mmm", "share_of_atoms": 0.5, "formation_energy_eV_per_atom": -0.182, "structure_is_from": "the Materials Project"}], "energy_above_that_mixture_meV_per_atom": 7}, "structure": {"cell": {"a": 3, "b": 5.21, "c": 6.526}, "sites": [["Mg", "2a", 0, 0, 0], ["Cr", "2c", 0.5, 0.5, 0], ["B", "8l", 0, 0.337, 0.2494]], "relaxed_in": "r²SCAN", "before_relaxation": {"source": "a calculated one from the Open Quantum Materials Database", "space_group": "Immm", "cell": {"a": 2.978, "b": 5.205, "c": 6.419}, "sites": [["Mg", "2a", 0, 0, 0], ["Cr", "2c", 0.5, 0.5, 0], ["B", "8l", 0, 0.3377, 0.2488]]}}, "notes_on_the_results": {"notes": ["The formation energy is relative to hcp Mg, antiferromagnetic bcc Cr and α-rhombohedral B.", "The crystal lies 29 meV per atom above another structure of this formula, one from OQMD in space group Pbam. That structure has a formation energy of −0.288 eV per atom and 9.0 Å³ per atom, and is listed with 24 atoms in its primitive cell. On its own mesh of k-points, that structure's gap is 0.1 eV in r²SCAN (a full calculation may find another magnetic order, and a gap that differs by about 1 eV).", "A non-collinear magnetic order, of which none was calculated, is likely to be lower.", "It has no gap, as the valence and conduction bands overlap, by at least 0.69 eV."]}, "run_times": {"relaxation_and_ground_state": ["The learned potential PET-OMat, first guess at the structure, which DFT may not use (6 atoms): 11 s on 4 vCPUs (AMD EPYC).", "r²SCAN single point, 11 runs: from 8 s (6 atoms, 192 k-points, spin-polarised) to 23 s (6 atoms, 1,728 k-points, spin-polarised) on 4 vCPUs (Intel Xeon), summing to 2.6 min.", "r²SCAN single point, 13 runs (spin-polarised): from 8 s (12 atoms, 432 k-points, light settings) to 25 s (24 atoms, 288 k-points, light settings) on 16 vCPUs (Intel Xeon), summing to 3.0 min.", "r²SCAN relaxation, 5 runs (spin-polarised): from 9 s (6 atoms, 800 k-points, 7 steps) to 32 s (24 atoms, 180 k-points, 7 steps) on 16 vCPUs (Intel Xeon), summing to 1.7 min.", "r²SCAN single point with band energies, 3 runs (12 atoms, 896 k-points, spin-polarised): from 11 s (bands at 40 k-points) to 33 s (bands at 578 k-points) on 16 vCPUs (Intel Xeon), summing to 69 s.", "Together these used 1.7 vCPU-hours."]}}